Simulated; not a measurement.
{"formula": "C15H21Br3", "space_group": "R3", "property": "electric field gradients and quadrupole couplings", "method": {"name": "r²SCAN+rVV10", "program": "dft", "known_error": "In our tests on 74 crystals, 83 quadrupole couplings of various elements lay typically 10% from the measured ones, and within 25% four times in five, though small ones can be far off."}, "notes": ["The gradients are for atoms at rest. Vzz is the tensor's principal value of largest size. A coupling is the size of eQVzz/h, for the isotope's tabulated quadrupole moment Q (Stone, IAEA, INDC(NDS)-0833, 2021). A site's number counts its element's sites in the structure's order.", "Our tests had no ²H. Where water or a CH₃, NH₃ or NH₄ group turns, a measured coupling is an average, and can be far smaller.", "The remaining notes are on the crystal's structure and ground state.", "In a crystal of molecules, the gap in r²SCAN+rVV10 was typically 35 to 45% narrower than by G₀W₀ in our tests."], "values": {"sites": {"C1": {"Vzz_1e21_V_per_m2": 1.75, "asymmetry": 0.8}, "C2": {"Vzz_1e21_V_per_m2": 4.99, "asymmetry": 0.19}, "C3": {"Vzz_1e21_V_per_m2": 3.11, "asymmetry": 0.18}, "C4": {"Vzz_1e21_V_per_m2": 0.86, "asymmetry": 0.12}, "C5": {"Vzz_1e21_V_per_m2": -0.91, "asymmetry": 0.58}, "H1": {"Vzz_1e21_V_per_m2": 2.75, "asymmetry": 0.02, "isotope": "2H", "quadrupole_coupling_size_MHz": 0.19, "highest_NQR_line_MHz": 0.144}, "H2": {"Vzz_1e21_V_per_m2": 2.76, "asymmetry": 0.04, "isotope": "2H", "quadrupole_coupling_size_MHz": 0.191, "highest_NQR_line_MHz": 0.145}, "H3": {"Vzz_1e21_V_per_m2": 2.83, "asymmetry": 0.03, "isotope": "2H", "quadrupole_coupling_size_MHz": 0.196, "highest_NQR_line_MHz": 0.148}, "H4": {"Vzz_1e21_V_per_m2": 2.84, "asymmetry": 0.02, "isotope": "2H", "quadrupole_coupling_size_MHz": 0.196, "highest_NQR_line_MHz": 0.148}, "H5": {"Vzz_1e21_V_per_m2": 2.77, "asymmetry": 0.02, "isotope": "2H", "quadrupole_coupling_size_MHz": 0.192, "highest_NQR_line_MHz": 0.145}, "H6": {"Vzz_1e21_V_per_m2": 2.76, "asymmetry": 0.04, "isotope": "2H", "quadrupole_coupling_size_MHz": 0.191, "highest_NQR_line_MHz": 0.145}, "H7": {"Vzz_1e21_V_per_m2": 2.73, "asymmetry": 0.02, "isotope": "2H", "quadrupole_coupling_size_MHz": 0.189, "highest_NQR_line_MHz": 0.143}, "Br": {"Vzz_1e21_V_per_m2": 68.4, "asymmetry": 0.03, "Vzz_axis": "towards a neighbouring C", "isotope": "79Br", "quadrupole_coupling_size_MHz": 510, "highest_NQR_line_MHz": 255}}}, "structure": {"cell": {"a": 16.324, "c": 5.176}, "sites": [["C", "9b", 0.0174, 0.0931, 0], ["C", "9b", 0.0357, 0.1917, 0.01], ["C", "9b", 0.0937, 0.0761, 0.9968], ["C", "9b", 0.1402, 0.7071, 0.9291], ["C", "9b", 0.1756, 0.7026, 0.658], ["H", "9b", 0.0194, 0.8041, 0.8781], ["H", "9b", 0.024, 0.8113, 0.3721], ["H", "9b", 0.103, 0.2415, 0.0961], ["H", "9b", 0.0783, 0.716, 0.9174], ["H", "9b", 0.1342, 0.4472, 0.7654], ["H", "9b", 0.195, 0.7662, 0.0394], ["H", "9b", 0.1957, 0.7685, 0.5556], ["Br", "9b", 0.0442, 0.2459, 0.6561]], "relaxed_in": "r²SCAN+rVV10", "starting_structure": "a measured one from the Crystallography Open Database"}, "ground_state": {"method": "r²SCAN+rVV10", "program": "dft", "energy_above_hull_meV_per_atom": 76, "magnetic_order": "none"}, "notes_on_the_results": {"notes": ["Among the atoms of Br, Vzz lies along 3 different directions.", "By Löwdin's projections, Br's p orbital along the axis of Vzz holds 1.26 electrons, and the two across it 1.96 each on average. These counts move charge from anions to cations, so they compare only between sites with like neighbours, and to about 0.03 electron. In our tests such counts followed large changes of a gradient, but not always those of about 10%.", "The remaining notes are on the crystal's structure and ground state.", "Its volume ends 6% smaller than in the measured structure from which it began. The calculation leaves out thermal and zero-point expansion."]}, "run_times": {"this_property": ["r²SCAN+rVV10 single point with electric field gradients (39 atoms, 112 k-points): 16 s on 16 vCPUs (Intel Xeon).", "r²SCAN+rVV10 single point (39 atoms, 112 k-points): 18 s on 16 vCPUs (AMD EPYC).", "Together these used 9.1 vCPU-minutes."]}}